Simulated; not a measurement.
{"series": "A molecule breaks one of a surface atom's bonds (the etchant: HCl; the surface: amorphous SiO₂ with 4.1 OH per nm²; the site: 1; the bond: to *O (a back bond); the atom's end groups: F₃; the atom's bonds to the solid: 1; the earlier steps: 2 × HF)", "what_changes": "the proton's relay", "about": "These values are gathered from the members' own records, and the series may have further members that aren't given here. A pair of members is compared in the methods that have both. The methods disagree on it if two put it in opposite orders, each by more than any stated margin, and it's otherwise too close to tell if one is within that margin. Signs are counted likewise. A percentage is null where the mean size is within the margin. Agreement between methods doesn't show that they're right.", "quantities": [{"quantity": "the barrier from the lowest earlier minimum on the surface to the saddle, in eV", "methods_and_checks": ["Plane-wave PAW DFT on slabs in the DFT code, with no zero-point terms. A learned potential proposed the structures, r²SCAN+rVV10 converged them, and any other method is a single point on those. Where 17 saddles from the same search were set against experiments, mostly for small molecules on silicon and metals, r²SCAN+rVV10's energy from the gas was off by 0.38 eV on average (70% of their mean size), and too low in 16. Against seven measured activation energies of eliminations from silanes, halodisilanes and germanes in the gas, r²SCAN+rVV10 with zero-point terms was off by 0.18 eV on average (8%), and missed our mark on the changes between like reactions (0.28 eV off, or about 100% of their mean size). On those molecules ωB97M-V (7%) and CCSD(T) (5%) met our marks. The highest step of one atom's removal didn't predict the measured activation energies of eight whole etches of Si and SiO₂, and missed our mark. Three of those, all by halogens or their atoms, had a stage for which no path to a stable product was found, and the other five were off by 0.8 eV on average (about 80%). RPBE has no dispersion term, so can put a state that dispersion binds, as it does a large adsorbed molecule, far too high. The methods' agreement is therefore also counted without it. A value “on a cluster” is a hybrid's on the slab, corrected to the named method on a cluster that is cut from it, and so isn't independent of that hybrid's."], "members": [{"member": "H₂O", "note": "Its own record lists a doubt. In its adsorbed complex a proton is shared or has passed to a base.", "r²SCAN+rVV10": 0.98, "CCSD(T) on a cluster": 1.06, "HSE06-D3(BJ)": 0.96, "rev-vdW-DF2": 0.92, "RPBE": 1.01, "ωB97M-V": 0.95}, {"member": "none", "note": "Its own record lists a doubt.", "r²SCAN+rVV10": 1.31, "CCSD(T) on a cluster": 1.54, "HSE06-D3(BJ)": 1.34, "rev-vdW-DF2": 1.28, "RPBE": 1.31, "ωB97M-V": 1.42}], "agreement": {"margin": 0.03, "all methods but CCSD(T) on a cluster and RPBE": {"on_each_member's_sign": {"agree": 2, "disagree": 0}, "on_each_pair's_order": {"agree": 1, "disagree": 0}}, "all methods": {"on_each_member's_sign": {"agree": 2, "disagree": 0}, "on_each_pair's_order": {"agree": 1, "disagree": 0}}, "HSE06-D3(BJ) against r²SCAN+rVV10": {"on_each_member's_sign": {"agree": 2, "disagree": 0}, "on_each_pair's_order": {"agree": 1, "disagree": 0}, "mean_difference": 0.005, "mean_absolute_difference_as_percent_of_the_mean_size": 2.2, "mean_absolute_difference_in_changes_between_members_as_percent_of_their_mean_size": 15.2}, "rev-vdW-DF2 against r²SCAN+rVV10": {"on_each_member's_sign": {"agree": 2, "disagree": 0}, "on_each_pair's_order": {"agree": 1, "disagree": 0}, "mean_difference": -0.045, "mean_absolute_difference_as_percent_of_the_mean_size": 3.9, "mean_absolute_difference_in_changes_between_members_as_percent_of_their_mean_size": 9.1}, "ωB97M-V against r²SCAN+rVV10": {"on_each_member's_sign": {"agree": 2, "disagree": 0}, "on_each_pair's_order": {"agree": 1, "disagree": 0}, "mean_difference": 0.04, "mean_absolute_difference_as_percent_of_the_mean_size": 6.1, "mean_absolute_difference_in_changes_between_members_as_percent_of_their_mean_size": 42.4}, "CCSD(T) on a cluster against r²SCAN+rVV10": {"on_each_member's_sign": {"agree": 2, "disagree": 0}, "on_each_pair's_order": {"agree": 1, "disagree": 0}, "mean_difference": 0.155, "mean_absolute_difference_as_percent_of_the_mean_size": 13.5, "mean_absolute_difference_in_changes_between_members_as_percent_of_their_mean_size": 45.5}, "RPBE against r²SCAN+rVV10": {"on_each_member's_sign": {"agree": 2, "disagree": 0}, "on_each_pair's_order": {"agree": 1, "disagree": 0}, "mean_difference": 0.015, "mean_absolute_difference_as_percent_of_the_mean_size": 1.3, "mean_absolute_difference_in_changes_between_members_as_percent_of_their_mean_size": 9.1}}}, {"quantity": "the largest rise on the whole way from the reactants to the products, any desorption included, in eV", "methods_and_checks": ["Plane-wave PAW DFT on slabs in the DFT code, with no zero-point terms. A learned potential proposed the structures, r²SCAN+rVV10 converged them, and any other method is a single point on those. Where 17 saddles from the same search were set against experiments, mostly for small molecules on silicon and metals, r²SCAN+rVV10's energy from the gas was off by 0.38 eV on average (70% of their mean size), and too low in 16. Against seven measured activation energies of eliminations from silanes, halodisilanes and germanes in the gas, r²SCAN+rVV10 with zero-point terms was off by 0.18 eV on average (8%), and missed our mark on the changes between like reactions (0.28 eV off, or about 100% of their mean size). On those molecules ωB97M-V (7%) and CCSD(T) (5%) met our marks. The highest step of one atom's removal didn't predict the measured activation energies of eight whole etches of Si and SiO₂, and missed our mark. Three of those, all by halogens or their atoms, had a stage for which no path to a stable product was found, and the other five were off by 0.8 eV on average (about 80%). RPBE has no dispersion term, so can put a state that dispersion binds, as it does a large adsorbed molecule, far too high. The methods' agreement is therefore also counted without it. A value “on a cluster” is a hybrid's on the slab, corrected to the named method on a cluster that is cut from it, and so isn't independent of that hybrid's."], "members": [{"member": "H₂O", "note": "Its own record lists a doubt. In its adsorbed complex a proton is shared or has passed to a base. It includes the relay's own desorption.", "r²SCAN+rVV10": 1.45, "CCSD(T) on a cluster": 1.24, "HSE06-D3(BJ)": 1.28, "rev-vdW-DF2": 1.17, "RPBE": 1.01, "ωB97M-V": 1.27}, {"member": "none", "note": "Its own record lists a doubt.", "r²SCAN+rVV10": 1.31, "CCSD(T) on a cluster": 1.54, "HSE06-D3(BJ)": 1.34, "rev-vdW-DF2": 1.28, "RPBE": 1.31, "ωB97M-V": 1.42}], "agreement": {"margin": 0.03, "all methods but CCSD(T) on a cluster and RPBE": {"on_each_member's_sign": {"agree": 2, "disagree": 0}, "on_each_pair's_order": {"agree": 0, "disagree": 1}}, "all methods": {"on_each_member's_sign": {"agree": 2, "disagree": 0}, "on_each_pair's_order": {"agree": 0, "disagree": 1}}, "HSE06-D3(BJ) against r²SCAN+rVV10": {"on_each_member's_sign": {"agree": 2, "disagree": 0}, "on_each_pair's_order": {"agree": 0, "disagree": 1}, "mean_difference": -0.07, "mean_absolute_difference_as_percent_of_the_mean_size": 7.2, "mean_absolute_difference_in_changes_between_members_as_percent_of_their_mean_size": 142.9}, "rev-vdW-DF2 against r²SCAN+rVV10": {"on_each_member's_sign": {"agree": 2, "disagree": 0}, "on_each_pair's_order": {"agree": 0, "disagree": 1}, "mean_difference": -0.155, "mean_absolute_difference_as_percent_of_the_mean_size": 11.2, "mean_absolute_difference_in_changes_between_members_as_percent_of_their_mean_size": 178.6}, "ωB97M-V against r²SCAN+rVV10": {"on_each_member's_sign": {"agree": 2, "disagree": 0}, "on_each_pair's_order": {"agree": 0, "disagree": 1}, "mean_difference": -0.035, "mean_absolute_difference_as_percent_of_the_mean_size": 10.5, "mean_absolute_difference_in_changes_between_members_as_percent_of_their_mean_size": 207.1}, "CCSD(T) on a cluster against r²SCAN+rVV10": {"on_each_member's_sign": {"agree": 2, "disagree": 0}, "on_each_pair's_order": {"agree": 0, "disagree": 1}, "mean_difference": 0.01, "mean_absolute_difference_as_percent_of_the_mean_size": 15.9, "mean_absolute_difference_in_changes_between_members_as_percent_of_their_mean_size": 314.3}, "RPBE against r²SCAN+rVV10": {"on_each_member's_sign": {"agree": 2, "disagree": 0}, "on_each_pair's_order": {"agree": 0, "disagree": 1}, "mean_difference": -0.22, "mean_absolute_difference_as_percent_of_the_mean_size": 15.9, "mean_absolute_difference_in_changes_between_members_as_percent_of_their_mean_size": 314.3}}}, {"quantity": "the saddle's energy from the gas, in eV", "methods_and_checks": ["Plane-wave PAW DFT on slabs in the DFT code, with no zero-point terms. A learned potential proposed the structures, r²SCAN+rVV10 converged them, and any other method is a single point on those. Where 17 saddles from the same search were set against experiments, mostly for small molecules on silicon and metals, r²SCAN+rVV10's energy from the gas was off by 0.38 eV on average (70% of their mean size), and too low in 16. Against seven measured activation energies of eliminations from silanes, halodisilanes and germanes in the gas, r²SCAN+rVV10 with zero-point terms was off by 0.18 eV on average (8%), and missed our mark on the changes between like reactions (0.28 eV off, or about 100% of their mean size). On those molecules ωB97M-V (7%) and CCSD(T) (5%) met our marks. The highest step of one atom's removal didn't predict the measured activation energies of eight whole etches of Si and SiO₂, and missed our mark. Three of those, all by halogens or their atoms, had a stage for which no path to a stable product was found, and the other five were off by 0.8 eV on average (about 80%). RPBE has no dispersion term, so can put a state that dispersion binds, as it does a large adsorbed molecule, far too high. The methods' agreement is therefore also counted without it. A value “on a cluster” is a hybrid's on the slab, corrected to the named method on a cluster that is cut from it, and so isn't independent of that hybrid's."], "members": [{"member": "H₂O", "note": "Its own record lists a doubt. In its adsorbed complex a proton is shared or has passed to a base.", "r²SCAN+rVV10": -0.12, "CCSD(T) on a cluster": 0.27, "HSE06-D3(BJ)": 0.01, "rev-vdW-DF2": 0.0, "RPBE": 0.92, "ωB97M-V": 0.06}, {"member": "none", "note": "Its own record lists a doubt.", "r²SCAN+rVV10": 0.9, "CCSD(T) on a cluster": 1.18, "HSE06-D3(BJ)": 0.93, "rev-vdW-DF2": 0.91, "RPBE": 1.27, "ωB97M-V": 1.05}], "agreement": {"margin": 0.03, "all methods but CCSD(T) on a cluster and RPBE": {"on_each_member's_sign": {"agree": 1, "disagree": 1}, "on_each_pair's_order": {"agree": 1, "disagree": 0}}, "all methods": {"on_each_member's_sign": {"agree": 1, "disagree": 1}, "on_each_pair's_order": {"agree": 1, "disagree": 0}}, "HSE06-D3(BJ) against r²SCAN+rVV10": {"on_each_member's_sign": {"agree": 1, "disagree": 0, "too_close_to_tell": 1}, "on_each_pair's_order": {"agree": 1, "disagree": 0}, "mean_difference": 0.08, "mean_absolute_difference_as_percent_of_the_mean_size": 15.7, "mean_absolute_difference_in_changes_between_members_as_percent_of_their_mean_size": 9.8}, "rev-vdW-DF2 against r²SCAN+rVV10": {"on_each_member's_sign": {"agree": 1, "disagree": 0, "too_close_to_tell": 1}, "on_each_pair's_order": {"agree": 1, "disagree": 0}, "mean_difference": 0.065, "mean_absolute_difference_as_percent_of_the_mean_size": 12.7, "mean_absolute_difference_in_changes_between_members_as_percent_of_their_mean_size": 10.8}, "ωB97M-V against r²SCAN+rVV10": {"on_each_member's_sign": {"agree": 1, "disagree": 1}, "on_each_pair's_order": {"agree": 1, "disagree": 0}, "mean_difference": 0.165, "mean_absolute_difference_as_percent_of_the_mean_size": 32.4, "mean_absolute_difference_in_changes_between_members_as_percent_of_their_mean_size": 2.9}, "CCSD(T) on a cluster against r²SCAN+rVV10": {"on_each_member's_sign": {"agree": 1, "disagree": 1}, "on_each_pair's_order": {"agree": 1, "disagree": 0}, "mean_difference": 0.335, "mean_absolute_difference_as_percent_of_the_mean_size": 65.7, "mean_absolute_difference_in_changes_between_members_as_percent_of_their_mean_size": 10.8}, "RPBE against r²SCAN+rVV10": {"on_each_member's_sign": {"agree": 1, "disagree": 1}, "on_each_pair's_order": {"agree": 1, "disagree": 0}, "mean_difference": 0.705, "mean_absolute_difference_as_percent_of_the_mean_size": 138.2, "mean_absolute_difference_in_changes_between_members_as_percent_of_their_mean_size": 65.7}}}, {"quantity": "the adsorption energy, in eV", "methods_and_checks": ["Plane-wave PAW DFT on slabs in the DFT code, with no zero-point terms. A learned potential proposed the structures, r²SCAN+rVV10 converged them, and any other method is a single point on those. Where 17 saddles from the same search were set against experiments, mostly for small molecules on silicon and metals, r²SCAN+rVV10's energy from the gas was off by 0.38 eV on average (70% of their mean size), and too low in 16. Against seven measured activation energies of eliminations from silanes, halodisilanes and germanes in the gas, r²SCAN+rVV10 with zero-point terms was off by 0.18 eV on average (8%), and missed our mark on the changes between like reactions (0.28 eV off, or about 100% of their mean size). On those molecules ωB97M-V (7%) and CCSD(T) (5%) met our marks. The highest step of one atom's removal didn't predict the measured activation energies of eight whole etches of Si and SiO₂, and missed our mark. Three of those, all by halogens or their atoms, had a stage for which no path to a stable product was found, and the other five were off by 0.8 eV on average (about 80%). RPBE has no dispersion term, so can put a state that dispersion binds, as it does a large adsorbed molecule, far too high. The methods' agreement is therefore also counted without it. A value “on a cluster” is a hybrid's on the slab, corrected to the named method on a cluster that is cut from it, and so isn't independent of that hybrid's."], "members": [{"member": "H₂O", "note": "Its own record lists a doubt. In its adsorbed complex a proton is shared or has passed to a base.", "r²SCAN+rVV10": -1.1, "CCSD(T) on a cluster": -0.8, "HSE06-D3(BJ)": -0.95, "rev-vdW-DF2": -0.92, "RPBE": -0.09, "ωB97M-V": -0.89}, {"member": "none", "note": "Its own record lists a doubt.", "CCSD(T) on a cluster": -0.35, "HSE06-D3(BJ)": -0.4, "rev-vdW-DF2": -0.37, "RPBE": -0.04, "ωB97M-V": -0.37}]}, {"quantity": "the reaction energy, in eV", "methods_and_checks": ["Plane-wave PAW DFT on slabs in the DFT code, with no zero-point terms. A learned potential proposed the structures, r²SCAN+rVV10 converged them, and any other method is a single point on those. Where 17 saddles from the same search were set against experiments, mostly for small molecules on silicon and metals, r²SCAN+rVV10's energy from the gas was off by 0.38 eV on average (70% of their mean size), and too low in 16. Against seven measured activation energies of eliminations from silanes, halodisilanes and germanes in the gas, r²SCAN+rVV10 with zero-point terms was off by 0.18 eV on average (8%), and missed our mark on the changes between like reactions (0.28 eV off, or about 100% of their mean size). On those molecules ωB97M-V (7%) and CCSD(T) (5%) met our marks. The highest step of one atom's removal didn't predict the measured activation energies of eight whole etches of Si and SiO₂, and missed our mark. Three of those, all by halogens or their atoms, had a stage for which no path to a stable product was found, and the other five were off by 0.8 eV on average (about 80%). RPBE has no dispersion term, so can put a state that dispersion binds, as it does a large adsorbed molecule, far too high. The methods' agreement is therefore also counted without it. A value “on a cluster” is a hybrid's on the slab, corrected to the named method on a cluster that is cut from it, and so isn't independent of that hybrid's. A relay comes back unchanged, so it can't change this energy. Any differences here only show which forms of the surface and the product each case's search found."], "members": [{"member": "H₂O", "note": "Its own record lists a doubt. In its adsorbed complex a proton is shared or has passed to a base.", "r²SCAN+rVV10": 0.35, "CCSD(T) on a cluster": 0.45, "HSE06-D3(BJ)": 0.33, "rev-vdW-DF2": 0.25, "RPBE": -0.01, "ωB97M-V": 0.38}, {"member": "none", "note": "Its own record lists a doubt. It's to the lowest product found. The path's own is +0.52 eV in r²SCAN+rVV10.", "r²SCAN+rVV10": 0.35, "CCSD(T) on a cluster": 0.45, "HSE06-D3(BJ)": 0.33, "rev-vdW-DF2": 0.25, "RPBE": -0.01, "ωB97M-V": 0.38}], "agreement": {"margin": 0.03, "all methods but CCSD(T) on a cluster and RPBE": {"on_each_member's_sign": {"agree": 2, "disagree": 0}, "on_each_pair's_order": {"agree": 0, "disagree": 0, "too_close_to_tell": 1}}, "all methods": {"on_each_member's_sign": {"agree": 0, "disagree": 0, "too_close_to_tell": 2}, "on_each_pair's_order": {"agree": 0, "disagree": 0, "too_close_to_tell": 1}}, "HSE06-D3(BJ) against r²SCAN+rVV10": {"on_each_member's_sign": {"agree": 2, "disagree": 0}, "on_each_pair's_order": {"agree": 0, "disagree": 0, "too_close_to_tell": 1}, "mean_difference": -0.02, "mean_absolute_difference_as_percent_of_the_mean_size": 5.7, "mean_absolute_difference_in_changes_between_members_as_percent_of_their_mean_size": null}, "rev-vdW-DF2 against r²SCAN+rVV10": {"on_each_member's_sign": {"agree": 2, "disagree": 0}, "on_each_pair's_order": {"agree": 0, "disagree": 0, "too_close_to_tell": 1}, "mean_difference": -0.1, "mean_absolute_difference_as_percent_of_the_mean_size": 28.6, "mean_absolute_difference_in_changes_between_members_as_percent_of_their_mean_size": null}, "ωB97M-V against r²SCAN+rVV10": {"on_each_member's_sign": {"agree": 2, "disagree": 0}, "on_each_pair's_order": {"agree": 0, "disagree": 0, "too_close_to_tell": 1}, "mean_difference": 0.03, "mean_absolute_difference_as_percent_of_the_mean_size": 8.6, "mean_absolute_difference_in_changes_between_members_as_percent_of_their_mean_size": null}, "CCSD(T) on a cluster against r²SCAN+rVV10": {"on_each_member's_sign": {"agree": 2, "disagree": 0}, "on_each_pair's_order": {"agree": 0, "disagree": 0, "too_close_to_tell": 1}, "mean_difference": 0.1, "mean_absolute_difference_as_percent_of_the_mean_size": 28.6, "mean_absolute_difference_in_changes_between_members_as_percent_of_their_mean_size": null}, "RPBE against r²SCAN+rVV10": {"on_each_member's_sign": {"agree": 0, "disagree": 0, "too_close_to_tell": 2}, "on_each_pair's_order": {"agree": 0, "disagree": 0, "too_close_to_tell": 1}, "mean_difference": -0.36, "mean_absolute_difference_as_percent_of_the_mean_size": 102.9, "mean_absolute_difference_in_changes_between_members_as_percent_of_their_mean_size": null}}}]}